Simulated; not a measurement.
{"formula": "RhSi2O(PO4)3", "space_group": "P321", "property": "phonon spectrum", "method": {"name": "harmonic phonons by finite displacements in r²SCAN", "program": "The DFT code for the forces and phonopy 4.13 for the interpolation, with our own scripts for the force constants and sums", "known_error": "In our tests of r²SCAN on insulators without moments, the highest optical frequency at Γ, without any longitudinal shift, was typically 1.3% from the measured one (91 crystals) and the entropy at 298 K 1.2% (62), with nine in ten within about 6 and 4%, but one soft polar mode was 30% too low."}, "notes": ["The force constants are from frozen waves at 4 distinct wavevectors, on a superlattice that is at least 16 Å across.", "The LO–TO splitting is from Born charges and ε∞ found by perturbation theory with r²SCAN.", "The optical frequencies at Γ are without the shift of the longitudinal modes.", "The sums over the modes are given whether or not the crystal survives to each temperature, and leave out anharmonicity and thermal expansion.", "An instability between the calculated wavevectors could be missed, as could a weak one to a uniform strain.", "The Debye temperature is that of a Debye spectrum with the same mean frequency, and can lie far from the usual one, which rests on the sound waves.", "The dispersion's lines are in the reciprocal axes of the conventional cell, and run from Γ up to the wave that doubles the primitive cell. A point with * is interpolated, which is least sure for the lowest branches, and can make a real mode imaginary. At ζ = 0 the longitudinal modes have their shift for that direction. Only the lowest and the highest modes are listed, and … stands for the rest.", "The remaining notes are on the crystal's structure and ground state.", "In our tests on compounds of Rh, Ir, Pd, Pt or Au with oxygen or a halogen, the gap in r²SCAN was typically 30 to 50% narrower than HSE06's, which may itself be too wide."], "values": {"has_imaginary_modes": false, "highest_frequency_cm-1": 1289, "optical_frequencies_at_gamma_cm-1": [67, 83, 83, 98, 98, 113, 139, 139, 146, 161, 161, 179, 179, 180, 181, 181, 202, 205, 211, 211, 226, 226, 226, 251, 252, 252, 262, 263, 263, 275, 284, 284, 304, 306, 316, 316, 331, 331, 338, 342, 342, 349, 364, 364, 381, 381, 398, 410, 415, 415, 434, 434, 448, 448, 457, 457, 466, 473, 473, 507, 508, 508, 526, 540, 540, 555, 563, 593, 593, 595, 626, 629, 643, 643, 684, 694, 694, 743, 743, 774, 775, 775, 819, 819, 822, 1002, 1002, 1042, 1042, 1054, 1072, 1072, 1082, 1082, 1095, 1101, 1112, 1112, 1128, 1141, 1141, 1143, 1185, 1188, 1188, 1201, 1201, 1220, 1249, 1265, 1276], "highest_longitudinal_frequency_at_gamma_cm-1": 1289, "frequencies_at_zone_boundary_cm-1": {"M": [46, 56, 69, 78, 86, 98, 106, 106, 114, 132, 138, 140, 148, 149, 153, 162, 172, 183, 184, 189, 195, 202, 211, 215, 228, 240, 245, 249, 254, 264, 267, 271, 293, 295, 301, 303, 308, 313, 318, 318, 333, 333, 348, 351, 358, 359, 366, 368, 388, 396, 397, 420, 421, 429, 438, 444, 446, 454, 464, 471, 477, 490, 507, 508, 521, 530, 534, 540, 554, 565, 590, 596, 608, 624, 636, 643, 651, 658, 698, 730, 746, 748, 761, 770, 773, 814, 816, 817, 1002, 1019, 1032, 1045, 1064, 1064, 1082, 1086, 1096, 1107, 1110, 1112, 1128, 1134, 1140, 1143, 1170, 1170, 1186, 1193, 1209, 1212, 1257, 1260, 1265, 1267], "A": [49, 49, 73, 73, 74, 77, 80, 101, 101, 123, 138, 138, 158, 158, 177, 177, 189, 189, 190, 197, 207, 207, 225, 225, 229, 229, 230, 232, 242, 260, 283, 283, 283, 287, 292, 292, 320, 321, 321, 323, 327, 327, 334, 334, 361, 361, 377, 380, 380, 390, 414, 414, 425, 441, 441, 448, 448, 455, 455, 472, 472, 475, 506, 515, 515, 523, 531, 531, 562, 571, 587, 599, 599, 626, 640, 640, 656, 666, 695, 695, 742, 742, 775, 775, 781, 817, 819, 819, 1002, 1002, 1048, 1048, 1061, 1061, 1069, 1074, 1082, 1082, 1110, 1110, 1117, 1120, 1159, 1159, 1176, 1176, 1201, 1201, 1202, 1205, 1257, 1264, 1264, 1287], "L": [62, 64, 77, 80, 85, 87, 94, 114, 117, 121, 128, 129, 146, 154, 155, 168, 180, 181, 184, 190, 195, 208, 215, 218, 227, 234, 243, 255, 258, 266, 274, 275, 290, 291, 294, 307, 308, 308, 319, 322, 327, 337, 340, 340, 356, 356, 375, 379, 386, 395, 399, 419, 425, 432, 439, 439, 447, 455, 462, 470, 478, 494, 508, 514, 516, 526, 528, 530, 556, 562, 590, 599, 602, 628, 644, 645, 654, 662, 699, 724, 744, 746, 763, 772, 772, 812, 813, 817, 1002, 1020, 1034, 1056, 1058, 1060, 1066, 1080, 1083, 1094, 1111, 1112, 1114, 1138, 1158, 1163, 1167, 1178, 1178, 1194, 1213, 1217, 1237, 1264, 1269, 1275]}, "dispersion_cm-1": {"(ζ, 0, 0)": {"ζ = 0": [0, 0, 0, 67, 83, 83, 98, 98, 113, 139, 140, 146, 161, 161, 179, 179, 180, 181, 181, 202, "…", 1220, 1249, 1258, 1265, 1276], "ζ = 1/4*": [37, 49, 52, 73, 83, 91, 106, 110, 119, 126, 129, 138, 149, 156, 165, "…", 1217, 1252, 1259, 1266, 1272], "ζ = 1/2": [46, 56, 69, 78, 86, 97, 106, 106, 114, 132, 138, 141, 148, 149, 153, "…", 1212, 1257, 1260, 1265, 1267]}, "(ζ, ζ, 0)": {"ζ = 0": [0, 0, 0, 67, 83, 83, 98, 98, 113, 139, 140, 146, 161, 161, 179, 179, 180, 181, 181, 202, "…", 1220, 1249, 1258, 1265, 1276], "ζ = 1/3*": [28, 28, 30, 86, 86, 94, 118, 125, 125, 137, 140, 140, 155, 155, 162, 166, 166, 172, 181, 188, 195, 195, "…", 1188, 1188, 1211, 1211, 1256, 1259, 1265, 1265], "ζ = 1/2": [46, 56, 69, 78, 86, 97, 106, 106, 114, 132, 138, 141, 148, 149, 153, "…", 1212, 1257, 1260, 1265, 1267]}, "(0, 0, ζ)": {"ζ = 0": [0, 0, 0, 67, 83, 83, 98, 98, 113, 139, 139, 146, 161, 161, 179, 179, 180, 181, 181, 202, 205, 211, 211, 226, "…", 1220, 1248, 1265, 1266, 1289], "ζ = 1/4*": [29, 38, 48, 65, 69, 92, 96, 98, 101, 135, 142, 147, 156, 157, 171, "…", 1215, 1253, 1264, 1266, 1288], "ζ = 1/2": [49, 49, 73, 73, 74, 77, 80, 101, 101, 123, 138, 138, 158, 158, 177, 177, 189, 189, 190, 197, 207, 207, 225, 225, "…", 1205, 1257, 1264, 1264, 1287]}}, "density_of_states": {"bin_width_cm-1": 100, "percent_of_modes": [6, 12, 13, 13, 10, 9, 6, 5, 3, 0, 9, 9, 5]}, "mean_frequency_cm-1": 555, "mean_frequency_by_element_cm-1": {"Rh": 254, "Si": 610, "P": 648, "O": 548}, "debye_temperature_of_the_mean_frequency_K": 1064, "widest_gap_cm-1": 174, "branch_groups": [{"branches": 70, "range_cm-1": [0, 571], "kinetic_energy_percent": {"O": 73, "P": 11}}, {"branches": 3, "range_cm-1": [587, 608], "kinetic_energy_percent": {"O": 68, "P": 21}}, {"branches": 5, "range_cm-1": [624, 687], "kinetic_energy_percent": {"O": 64, "P": 24}}, {"branches": 7, "range_cm-1": [694, 781], "kinetic_energy_percent": {"Si": 42, "P": 31, "O": 27}}, {"branches": 3, "range_cm-1": [812, 826], "kinetic_energy_percent": {"Si": 43, "P": 32, "O": 25}}, {"branches": 22, "range_cm-1": [1000, 1220], "kinetic_energy_percent": {"O": 74, "P": 19}}, {"branches": 4, "range_cm-1": [1234, 1289], "kinetic_energy_percent": {"O": 74, "P": 20}}], "zero_point_energy_meV_per_atom": 103.1, "vibrational_free_energy_meV_per_atom": {"50 K": 103, "100 K": 102, "200 K": 95, "298 K": 84, "600 K": 18, "1000 K": -119}, "vibrational_entropy_J_per_K_mol_atoms": {"50 K": 1.0, "100 K": 3.4, "200 K": 9.1, "298 K": 14.3, "600 K": 26.9, "1000 K": 38.3}, "isochoric_heat_capacity_J_per_K_mol_atoms": {"50 K": 2.0, "100 K": 5.4, "200 K": 11.2, "298 K": 15.0, "600 K": 20.8, "1000 K": 23.2}, "isochoric_specific_heat_at_298_K_J_per_g_K": 0.619, "mean_on_site_force_constant_N_per_m": {"Rh": 538, "Si": 776, "P": 1021, "O": 414}, "rms_displacement_along_one_axis_at_298_K_Å": {"Rh": 0.072, "Si": 0.075, "P": 0.076, "O": 0.108}, "rms_displacement_along_one_axis_at_0_K_Å": {"Rh": 0.032, "Si": 0.041, "P": 0.04, "O": 0.06}, "rms_displacement_by_axis_at_298_K_Å": {"Rh": {"c": 0.073, "perpendicular to c": 0.071}, "Si": {"c": 0.073, "perpendicular to c": 0.075}, "P": {"c": 0.081, "perpendicular to c": 0.074}, "O": {"c": 0.108, "perpendicular to c": 0.108}}}, "structure": {"cell": {"a": 8.124, "c": 8.752}, "sites": [["Rh", "2c", 0, 0, 0.2455], ["Si", "2d", "1/3", "2/3", 0.1343], ["Si", "2d", "1/3", "2/3", 0.4991], ["P", "3e", 0.2871, 0, 0], ["P", "3f", 0.7193, 0, 0.5], ["O", "2d", "1/3", "2/3", 0.3171], ["O", "6g", 0.0986, 0.8601, 0.3734], ["O", "6g", 0.1029, 0.2438, 0.8775], ["O", "6g", 0.1462, 0.4818, 0.0726], ["O", "6g", 0.153, 0.6755, 0.5693]], "relaxed_in": "r²SCAN", "starting_structure": "a calculated one from the Materials Project"}, "ground_state": {"method": "r²SCAN", "program": "dft", "energy_above_hull_meV_per_atom": 6, "magnetic_order": "none"}, "notes_on_the_results": {"notes": ["The zone's boundary is listed only where a wave doubles the cell. The softest mode there has 59% of its kinetic energy on O, 22% on Rh and 17% on P. O moves furthest."]}, "run_times": {"this_property": ["r²SCAN single point (38 atoms, 48 k-points): 29 s on 4 vCPUs (AMD EPYC).", "r²SCAN single point, 174 runs: from 12 s (38 atoms, 48 k-points) to 88 s (76 atoms, 24 k-points) on 16 vCPUs, summing to 95 min.", "r²SCAN DFPT permittivity and Born charges with their ground state (38 atoms, 36 k-points, further k-points of its own for the field's response): 35 s on 16 vCPUs (AMD EPYC).", "phonopy, phonon spectrum and thermal properties from given force constants (38 atoms): 34 s on 4 vCPUs (Intel Xeon).", "phonopy, phonon density of states from given force constants (38 atoms): 12 s on 4 vCPUs (Intel Xeon).", "phonopy, phonon dispersion from given force constants (38 atoms): 2 s on 4 vCPUs (Intel Xeon).", "Together these used 26 vCPU-hours."]}}